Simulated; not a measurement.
{"formula": "Tl2Np2PuS6", "space_group": "C2/m", "property": "electric field gradients and quadrupole couplings", "method": {"name": "r²SCAN+rVV10", "program": "dft", "known_error": "In our tests on 74 crystals, none a known magnet or with a U, 83 quadrupole couplings lay typically 10% from the measured ones, but small ones can be far off, and in four salts with nearly degenerate d orbitals Fe's Mössbauer splittings were mostly 1.6 to 3 times too large."}, "notes": ["Spin–orbit coupling is left out, which can move the gradients at and beside Tl, Np and Pu. In our tests it moved some heavy elements' by next to nothing, and Bi's in Bi₂Se₃ by over half.", "The gradients are those of the magnetic state, whose order, uneven filling of the orbitals or slight distortion can give a site a gradient or an asymmetry that the structure's symmetry forbids.", "The remaining notes are on the crystal's structure and ground state.", "A partly filled 5f shell has several states in r²SCAN, and a calculation can end in one that is up to 0.1 eV per atom above the lowest, with another gap and another ranking of the magnetic orders.", "The ground state's moments on neptunium and plutonium are the spins alone, without the orbital moments that spin–orbit coupling brings. The real moments on neptunium and plutonium, and their order, may be quite different, or they may vanish.", "r²SCAN+rVV10 can give a metal moments that are too large, or that the real one lacks, and can choose the wrong order."], "caution": "Some of these results are doubtful; see the notes after them.", "structure": {"cell": {"a": 7.035, "b": 12.184, "c": 7.742, "beta": 107.62}, "sites": [["Tl", "4g", 0, 0.1677, 0], ["Np", "4h", 0, 0.3341, 0.5], ["Pu", "2c", 0, 0, 0.5], ["S", "4i", 0.2628, 0, 0.3017], ["S", "8j", 0.2309, 0.1665, 0.6973]], "relaxed_in": "r²SCAN+rVV10", "starting_structure": "a calculated one from the Alexandria database"}, "values": {"sites": null}, "ground_state": {"method": "r²SCAN+rVV10", "program": "dft", "energy_above_hull_meV_per_atom": 59, "magnetic_order": "antiferromagnetic"}, "notes_on_the_results": {"notes": ["The gradients are for atoms at rest. Vzz is the tensor's principal value of largest size, in 10²¹ V/m², and η its asymmetry. C_Q is the size of eQVzz/h, for ³³S, which has spin 3/2 and Q = −69.4 mb (Stone, IAEA, INDC(NDS)-0833, 2021). A site's number counts its element's sites in the structure's order. None is given as a value, since a gradient at S didn't settle.", "The gradient at S1 didn't settle, since its Vzz of about +1.82 changes by 1.02 on a coarser mesh of k-points.", "The gradient at S2 didn't settle, since its Vzz of about +1.49 changes by 0.79 on a coarser mesh of k-points.", "Vzz at other sites: Tl −6.36, Np +20.8, Pu +15.9. Vzz at Np and Pu is unsure, since the f shell may be partly filled, and this calculation can't be relied on for which of its orbitals are filled.", "At another element's site that isn't called unsure, a coarser mesh of k-points may change the gradient by up to a quarter, or by 0.04 × 10²¹ V/m² where it is small.", "The remaining notes are on the crystal's structure and ground state.", "In its magnetic order, a distortion shifts atoms by up to 0.01 Å, which is averaged out in the structure that is given.", "r²SCAN puts the filled 5f levels of neptunium and plutonium too high and the empty ones too low, which can close a gap.", "Spin–orbit coupling takes the ground state's density of states at the Fermi level from 0.24 to 0.49 per eV per atom."]}, "run_times": {"this_property": ["r²SCAN+rVV10 single point with electric field gradients, 2 runs (22 atoms, spin-polarised): 6.9 min (147 k-points) and 23 min (324 k-points) on 32 vCPUs."]}}